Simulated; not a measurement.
{"formula": "WN2", "space_group": "P6_422", "property": "Raman spectrum", "method": {"name": "harmonic modes at Γ, from force constants, Born charges and Raman tensors by perturbation theory in r²SCAN, with Placzek's formula for a powder's areas at 532 nm and 300 K, off resonance", "program": "The DFT code, with our own scripts for the modes, their symmetries and their areas", "known_error": "In our tests on 40 insulators, half of 110 measured Raman lines were met within 1.4%, and nine in ten within 7%; the line of largest area was the one that is measured strongest in 8 of 10 crystals (whose spectra we took from memory), and no efficiency was set against a measured one."}, "notes": ["Strongest means of largest area. Widths aren't calculated, and a narrow line may stand taller.", "Only a few kinds of bond are examined in naming a mode's motion, so it may also stretch others.", "Polar modes are given at their transverse frequencies, with only the Raman area that is scattered within about 15 cm⁻¹ of those. Their longitudinal and oblique waves scatter at other frequencies, and are left out of the lines, the total and the shares.", "Stability away from Γ wasn't calculated.", "The values leave out spin–orbit coupling.", "The remaining notes are on the crystal's structure and ground state.", "The gap in r²SCAN is typically 20 to 30% too narrow, by our tests."], "caution": "Some of these results are doubtful; see the notes after them.", "values": {"lines_allowed_by_symmetry": 9, "strongest_line_cm-1": 249, "strongest_line_percent_of_area": 64, "strongest_line_efficiency_1e-9_per_cm_per_sr": 5900, "total_efficiency_1e-9_per_cm_per_sr": 9200, "lines": [{"frequency_cm-1": 72, "symmetry": "E1", "area_percent_of_strongest": 13, "kinetic_energy_and_motion": "N 67%, W 33%"}, {"frequency_cm-1": 174, "symmetry": "E2", "area_percent_of_strongest": 8, "kinetic_energy_and_motion": "W 62%, N 38%"}, {"frequency_cm-1": 249, "symmetry": "E1", "area_percent_of_strongest": 100, "kinetic_energy_and_motion": "N 56%, W 44%"}, {"frequency_cm-1": 352, "symmetry": "E2", "area_percent_of_strongest": 23, "kinetic_energy_and_motion": "N 89%"}, {"frequency_cm-1": 385, "symmetry": "E2", "area_percent_of_strongest": "<1", "kinetic_energy_and_motion": "N 75%, W 25%"}, {"frequency_cm-1": 443, "symmetry": "A1", "area_percent_of_strongest": 9, "kinetic_energy_and_motion": "N 100%"}, {"frequency_cm-1": 462, "symmetry": "E1", "area_percent_of_strongest": 2, "kinetic_energy_and_motion": "N 69%, W 31%"}, {"frequency_cm-1": 708, "symmetry": "E1", "area_percent_of_strongest": 2, "kinetic_energy_and_motion": "N 94%; stretches W–N"}, {"frequency_cm-1": 1199, "symmetry": "E2", "area_percent_of_strongest": "<1", "kinetic_energy_and_motion": "N 99%; stretches W–N"}], "optical_modes_by_where_symmetry_allows_them": {"Raman": "A1 + 4E2", "infrared": "2A2", "Raman and infrared": "4E1", "neither Raman nor infrared": "3B1 + 2B2"}, "mean_electronic_permittivity": 9.0}, "structure": {"cell": {"a": 5.807, "c": 6.391}, "sites": [["W", "3c", 0.5, 0, 0], ["N", "6j", 0.2112, 0.4224, 0.5]], "relaxed_in": "r²SCAN", "starting_structure": "a calculated one from the Materials Project"}, "ground_state": {"method": "r²SCAN", "program": "dft", "energy_above_hull_meV_per_atom": 173, "magnetic_order": "none"}, "notes_on_the_results": {"notes": ["With a least direct gap of only 1.31 eV in r²SCAN, the Raman strengths are rough, and in our test a gap of 1.2 eV gave ZnO the wrong strongest line. They grow fast as a gap narrows, so any error in the gap shows in them, and a laser of 2.33 eV that is near the real gap, or above it, gives other strengths, by resonance.", "The remaining notes are on the crystal's structure and ground state.", "Another structure of this formula, one from the Materials Project in space group P6_3/mmc, lies 66 meV per atom below the crystal."]}, "run_times": {"this_property": ["r²SCAN DFPT Γ-point phonons, permittivity and Born charges with their ground state (9 atoms, 135 k-points, 600-point k-mesh for the density and further k-points of its own for the field's response): 3.9 min on 4 vCPUs (Intel Xeon Platinum 8124M).", "r²SCAN DFPT Raman tensors and χ⁽²⁾ with their ground state (9 atoms, 4×4×4 k-mesh, 8×8×8 k-mesh for the density and further k-points of its own for the field's response): 2.1 min on 16 vCPUs (AMD EPYC).", "Together these used 49 vCPU-minutes."]}}